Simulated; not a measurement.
{"formula": "K5Pb3As3", "space_group": "Pnma", "property": "band gap", "method": {"name": "HSE06, without phonons or spin–orbit coupling, but for the values that name the coupling", "program": "dft", "known_error": "In our tests on 56 compounds of Tl, Pb or Bi, HSE06 without spin–orbit coupling missed the measured gap by 0.5 eV on average, and was usually too wide."}, "notes": ["HSE06's band edges were sought on its k-mesh, at points where the ground state's bands lie at or near their edges, and where its own levels pointed to a narrower gap. So a place that symmetry doesn't fix is usually taken from those bands, and is only rough.", "The change that spin–orbit coupling makes to the gap is from HSE06 made self-consistent with it.", "HSE06's band edges weren't searched for again with the coupling, so its gap with that may really be narrower.", "In our tests on 16 gaps under 4 eV, HSE06 with the coupling was 0.2 eV narrower than measured on average, and it can be 1 eV narrower in an ionic crystal.", "Coordinates of k are in the reciprocal axes of the conventional cell."], "caution": "The crystal's structure or ground state is in some doubt; see the notes after the results.", "values": {"band_gap_eV": 1.17, "gap_type": "indirect", "valence_top_at": "Γ", "conduction_bottom_at": "near k = (0, 0.33, 0)", "least_direct_gap_eV": 1.26, "least_direct_gap_at": "Γ", "band_gap_with_spin_orbit_eV": 1.0, "gap_type_with_spin_orbit": "direct, or nearly so", "least_direct_gap_with_spin_orbit_eV": 1.0}, "structure": {"cell": {"a": 19.435, "b": 12.049, "c": 6.548}, "sites": [["K", "4a", 0, 0, 0], ["K", "4c", 0.1025, 0.25, 0.0469], ["K", "4c", 0.3788, 0.25, 0.2382], ["K", "8d", 0.1784, 0.5465, 0.269], ["Pb", "4c", 0.1951, 0.25, 0.5593], ["Pb", "8d", 0.0447, 0.1169, 0.5186], ["As", "4c", 0.4562, 0.25, 0.741], ["As", "8d", 0.153, 0.0513, 0.7639]], "relaxed_in": "r²SCAN+rVV10", "starting_structure": "a calculated one from the Materials Project"}, "ground_state": {"method": "r²SCAN+rVV10", "program": "dft", "energy_above_hull_meV_per_atom": 0, "band_gap_eV": 1.04, "band_gap_with_spin_orbit_eV": 0.87, "magnetic_order": "none"}, "notes_on_the_results": {"notes": ["At their nearest, the two edges' k-points lie 0.17 Å⁻¹ apart.", "The remaining notes are on the crystal's structure and ground state.", "The ground state's band edges weren't searched for again with spin–orbit coupling, so its gap with that may be too wide."]}, "run_times": {"this_property": ["HSE06 single point with band energies, 2 runs (44 atoms, 4 k-points): 51 s (bands at 1 k-point) and 2.0 min (bands at 8 k-points) on 32 vCPUs (Intel Xeon).", "HSE06+SOC single point with band energies (44 atoms, 4 k-points, bands at 1 k-point): 6.5 min on 32 vCPUs (Intel Xeon).", "Together these used 5.0 vCPU-hours."]}}